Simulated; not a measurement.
{"material": "monolayer WS₂ on TaN(110)", "family": "contacts to monolayer semiconductors", "design": {"channel": "WS2", "contact": "TaN", "face": "(110)"}, "system": "monolayer WS₂ on TaN(110)", "channel": "WS₂", "contact": "TaN", "contact_structure": "rock salt", "contact_face": "(110)", "method": "One unstrained sheet on a slab of the contact, relaxed in r²SCAN+rVV10 by our DFT code, with 0.1 eV of Gaussian smearing, from a structure that the learned potential PET-MAD had chosen and relaxed. The free sheet's HSE06 band edges, with spin–orbit shifts from r²SCAN in VASP, are placed by the electrostatic potential at the sheet's innermost atoms. The values are the cells' weighted mean.", "check_against_measurements": {"summary": "Against published spectra of 18 monolayers on clean conductors (such as those of Bruix et al.), hole barriers were 0.20 eV off (root mean square, and 0.64 at worst), and the change from one channel to another 0.13 eV off, while three monolayer transistors' electron barriers (Xing et al. and Liu et al.) were 0.16 to 0.63 eV under the calculated ones. The change from one contact to another is much less sure: in those spectra it was 0.23 eV off, no better than predicting no change (0.20), and in devices, mostly of thicker flakes that were calculated as one sheet, it was 0.34 eV off against 0.42, a gain that rests on one laboratory's series, with only 5 of 14 large calculated changes measured at half their size or more. One more measured contact gave no result, as its relaxation didn't settle. A later comparison, with one spectrum each of MoSSe, WSSe, PtTe₂, phosphorene, arsenene and PbI₂ (such as that of Sakano et al.), was worse: their hole barriers were 0.38 eV off (0.73 for phosphorene), and a change of channel 0.41 eV, against 0.73 for predicting none. Beyond those, only the dichalcogenides of Mo and W, PtSe₂, InSe and GaSe were compared. The other properties, the metallic compounds and most of the other contacts weren't.", "properties": {"electron barrier": {"bar": "missed, with an error of 0.23 eV in a change of contact in spectra, against 0.20 for predicting no change, though it met the bar in devices and, over all the spectra, for a change of channel", "least_change_taken_as_resolved": "0.45 eV"}, "hole barrier": {"bar": "missed, with an error of 0.23 eV in a change of contact in spectra, against 0.20 for predicting no change, though it met the bar in devices and, over all the spectra, for a change of channel", "least_change_taken_as_resolved": "0.45 eV"}}, "failed": {"a barrier's change between two contacts, against spectra": "an error in a change of 0.23 eV, against a bar of 0.40 and 0.20 for predicting no change, though it beat that against devices"}}, "limits": "This is an ideal, clean and static contact to an undoped sheet, unlike a metal that is evaporated straight onto one. The free sheet's edges are moved rigidly, which leaves out the contact's screening of the gap and the mixing of their states. Barriers read from transistors can be far lower. Only pure Fe, Co and Ni have spin, and no charge density wave is looked for, though a contact's free top layer can relax into one. The sheet can shift one thin slab's work function by up to about 0.3 eV.", "caution": "Some of these results are doubtful; see the notes after them.", "definitions": "The electron barrier is the sheet's conduction edge less the Fermi level, and the hole barrier the Fermi level less its valence edge. The spacing is between the two facing planes of atoms. The work of separation parts the two without letting either relax.", "free_sheet": {"structure": "2H", "lattice_A": [3.17, 3.17], "ionisation_energy_eV": 5.89, "electron_affinity_eV": 3.823}, "values": {"electron_barrier_eV": 0.497, "hole_barrier_eV": 1.569, "work_function_of_slab_underside_eV": 4.363, "vacuum_level_change_on_adding_sheet_eV": -0.046, "rigid_work_of_separation_J_per_m2": 1.351, "spacing_between_outer_planes_A": 2.514}, "cells": [{"contact_thickness": "6 planes", "contact_strains": [0.0218, 0.0011], "area_A2": 69.6, "weight": 0.5, "values": {"electron_barrier_eV": 0.473, "hole_barrier_eV": 1.594, "work_function_of_slab_underside_eV": 4.239, "vacuum_level_change_on_adding_sheet_eV": 0.057, "rigid_work_of_separation_J_per_m2": 1.329, "spacing_between_outer_planes_A": 2.516}, "largest_force_eV_per_A": 0.04, "structure_from_learned_potential": {"cell_A": [[3.17, 0.0, 0.0], [0.0, 21.959, 0.0], [0.0, 0.0, 27.341]], "symbols": ["W", "S", "S", "W", "S", "S", "W", "S", "S", "W", "S", "S", "W", "S", "S", "W", "S", "S", "W", "S", "S", "W", "S", "S", "Ta", "Ta", "Ta", "Ta", "Ta", "N", "N", "N", "N", "N", "Ta", "Ta", "Ta", "Ta", "Ta", "N", "N", "N", "N", "N", "Ta", "Ta", "Ta", "Ta", "Ta", "N", "N", "N", "N", "N", "Ta", "Ta", "Ta", "Ta", "Ta", "N", "N", "N", "N", "N", "Ta", "Ta", "Ta", "Ta", "Ta", "N", "N", "N", "N", "N", "Ta", "Ta", "Ta", "Ta", "Ta", "N", "N", "N", "N", "N"], "positions_A": [[3.162, 22.191, 18.62], [3.163, 24.026, 20.228], [3.162, 24.057, 17.17], [4.747, 24.978, 18.67], [4.748, 26.846, 20.146], [4.746, 26.736, 16.955], [3.164, 27.732, 18.561], [3.164, 29.486, 20.229], [3.164, 29.689, 17.109], [4.75, 30.487, 18.727], [4.75, 32.271, 20.341], [4.75, 32.319, 17.217], [3.165, 33.202, 18.772], [3.165, 35.032, 20.319], [3.164, 35.013, 17.145], [4.75, 35.931, 18.75], [4.75, 37.768, 20.33], [4.75, 37.732, 17.199], [3.164, 38.638, 18.742], [3.163, 40.562, 20.17], [3.162, 40.346, 17.058], [4.747, 41.414, 18.554], [4.747, 43.225, 20.158], [4.746, 43.279, 16.965], [-0.001, 17.599, 14.549], [-0.001, 13.005, 14.577], [-0.001, 8.642, 14.542], [-0.002, 4.402, 14.512], [-0.002, -0.14, 14.499], [-0.003, 2.092, 14.46], [-0.002, 19.72, 14.558], [-0.003, 15.244, 14.568], [-0.002, 10.82, 14.621], [-0.003, 6.472, 14.55], [1.582, 19.521, 13.185], [1.58, 15.122, 13.269], [1.582, 10.723, 13.238], [1.582, 6.341, 13.17], [1.58, 1.94, 13.198], [1.585, 4.101, 13.104], [1.584, -0.269, 13.084], [1.584, 17.275, 13.13], [1.584, 12.9, 13.134], [1.583, 8.512, 13.116], [0.0, 0.0, 11.604], [0.0, 17.567, 11.604], [0.0, 13.176, 11.604], [0.0, 8.784, 11.604], [0.0, 4.392, 11.604], [0.0, 6.588, 11.576], [0.0, 2.196, 11.576], [0.0, 19.763, 11.576], [0.0, 15.372, 11.576], [0.0, 10.98, 11.576], [1.585, 2.196, 10.068], [1.585, 19.763, 10.068], [1.585, 15.372, 10.068], [1.585, 10.98, 10.068], [1.585, 6.588, 10.068], [1.585, 8.784, 10.028], [1.585, 4.392, 10.028], [1.585, 0.0, 10.028], [1.585, 17.567, 10.028], [1.585, 13.176, 10.028], [3.17, 4.392, 8.342], [3.17, 0.0, 8.342], [3.17, 17.567, 8.342], [3.17, 13.176, 8.342], [3.17, 8.784, 8.342], [0.0, 10.98, 8.592], [0.0, 6.588, 8.592], [0.0, 2.196, 8.592], [0.0, 19.763, 8.592], [0.0, 15.372, 8.592], [1.585, 6.588, 7.171], [1.585, 2.196, 7.171], [1.585, 19.763, 7.171], [1.585, 15.372, 7.171], [1.585, 10.98, 7.171], [1.585, 13.176, 7.0], [1.585, 8.784, 7.0], [1.585, 4.392, 7.0], [1.585, 0.0, 7.0], [1.585, 17.567, 7.0]]}, "structure_after_dft": {"cell_A": [[3.17, 0.0, 0.0], [0.0, 21.959, 0.0], [0.0, 0.0, 27.341]], "symbols": ["W", "S", "S", "W", "S", "S", "W", "S", "S", "W", "S", "S", "W", "S", "S", "W", "S", "S", "W", "S", "S", "W", "S", "S", "Ta", "Ta", "Ta", "Ta", "Ta", "N", "N", "N", "N", "N", "Ta", "Ta", "Ta", "Ta", "Ta", "N", "N", "N", "N", "N", "Ta", "Ta", "Ta", "Ta", "Ta", "N", "N", "N", "N", "N", "Ta", "Ta", "Ta", "Ta", "Ta", "N", "N", "N", "N", "N", "Ta", "Ta", "Ta", "Ta", "Ta", "N", "N", "N", "N", "N", "Ta", "Ta", "Ta", "Ta", "Ta", "N", "N", "N", "N", "N"], "positions_A": [[2.554, 22.384, 18.655], [2.544, 24.184, 20.28], [2.526, 24.241, 17.183], [4.128, 25.12, 18.718], [4.158, 27.012, 20.167], [4.125, 26.852, 17.007], [2.58, 27.887, 18.578], [2.666, 29.667, 20.215], [2.664, 29.835, 17.075], [4.272, 30.656, 18.718], [4.3, 32.438, 20.329], [4.31, 32.488, 17.202], [2.724, 33.37, 18.761], [2.737, 35.191, 20.332], [2.746, 35.198, 17.164], [4.324, 36.109, 18.78], [4.301, 37.947, 20.345], [4.31, 37.897, 17.206], [2.707, 38.801, 18.744], [2.662, 40.73, 20.15], [2.68, 40.5, 17.035], [4.236, 41.584, 18.55], [4.158, 43.384, 20.165], [4.152, 43.491, 16.993], [-0.044, 17.838, 14.552], [-0.103, 13.304, 14.593], [-0.063, 8.501, 14.59], [0.069, 4.364, 14.51], [0.09, -0.027, 14.508], [0.122, 2.142, 14.611], [0.014, 19.927, 14.657], [-0.109, 15.535, 14.638], [-0.105, 10.94, 14.617], [-0.018, 6.396, 14.648], [1.6, 19.685, 13.294], [1.458, 15.236, 13.426], [1.46, 10.996, 13.464], [1.563, 6.72, 13.314], [1.708, 2.276, 13.337], [1.611, 4.482, 13.06], [1.642, 0.02, 13.083], [1.542, 17.424, 13.074], [1.538, 13.053, 13.091], [1.551, 8.932, 13.076], [0.0, 0.0, 11.493], [0.0, 17.567, 11.493], [0.0, 13.176, 11.493], [0.0, 8.784, 11.493], [0.0, 4.392, 11.493], [0.0, 6.588, 11.671], [0.0, 2.196, 11.671], [0.0, 19.763, 11.671], [0.0, 15.372, 11.671], [0.0, 10.98, 11.671], [1.585, 2.196, 10.142], [1.585, 19.763, 10.142], [1.585, 15.372, 10.142], [1.585, 10.98, 10.142], [1.585, 6.588, 10.142], [1.585, 8.784, 9.953], [1.585, 4.392, 9.953], [1.585, 0.0, 9.953], [1.585, 17.567, 9.953], [1.585, 13.176, 9.953], [3.17, 4.392, 8.302], [3.17, 0.0, 8.302], [3.17, 17.567, 8.302], [3.17, 13.176, 8.302], [3.17, 8.784, 8.302], [0.0, 10.98, 8.574], [0.0, 6.588, 8.574], [0.0, 2.196, 8.574], [0.0, 19.763, 8.574], [0.0, 15.372, 8.574], [1.585, 6.588, 7.185], [1.585, 2.196, 7.185], [1.585, 19.763, 7.185], [1.585, 15.372, 7.185], [1.585, 10.98, 7.185], [1.585, 13.176, 6.952], [1.585, 8.784, 6.952], [1.585, 4.392, 6.952], [1.585, 0.0, 6.952], [1.585, 17.567, 6.952]]}}, {"contact_thickness": "7 planes", "contact_strains": [0.0218, 0.0011], "area_A2": 69.6, "weight": 0.5, "values": {"electron_barrier_eV": 0.521, "hole_barrier_eV": 1.545, "work_function_of_slab_underside_eV": 4.487, "vacuum_level_change_on_adding_sheet_eV": -0.148, "rigid_work_of_separation_J_per_m2": 1.373, "spacing_between_outer_planes_A": 2.513}, "largest_force_eV_per_A": 0.022, "structure_from_learned_potential": {"cell_A": [[3.17, 0.0, 0.0], [0.0, 21.959, 0.0], [0.0, 0.0, 28.983]], "symbols": ["W", "S", "S", "W", "S", "S", "W", "S", "S", "W", "S", "S", "W", "S", "S", "W", "S", "S", "W", "S", "S", "W", "S", "S", "Ta", "Ta", "Ta", "Ta", "Ta", "N", "N", "N", "N", "N", "Ta", "Ta", "Ta", "Ta", "Ta", "N", "N", "N", "N", "N", "Ta", "Ta", "Ta", "Ta", "Ta", "N", "N", "N", "N", "N", "Ta", "Ta", "Ta", "Ta", "Ta", "N", "N", "N", "N", "N", "Ta", "Ta", "Ta", "Ta", "Ta", "N", "N", "N", "N", "N", "Ta", "Ta", "Ta", "Ta", "Ta", "N", "N", "N", "N", "N", "Ta", "Ta", "Ta", "Ta", "Ta", "N", "N", "N", "N", "N"], "positions_A": [[1.576, 6.288, 20.188], [1.576, 8.097, 21.804], [1.576, 8.162, 18.63], [3.16, 9.031, 20.267], [3.16, 10.874, 21.863], [3.16, 10.883, 18.797], [1.575, 11.815, 20.299], [1.576, 13.68, 21.781], [1.574, 13.588, 18.593], [3.161, 14.576, 20.201], [3.161, 16.325, 21.881], [3.161, 16.538, 18.765], [1.576, 17.328, 20.378], [1.578, 19.121, 21.983], [1.578, 19.157, 18.86], [3.162, 20.046, 20.409], [3.163, 21.876, 21.949], [3.163, 21.848, 18.768], [1.579, 22.765, 20.374], [1.58, 24.604, 21.951], [1.58, 24.56, 18.827], [3.163, 25.472, 20.362], [3.162, 27.389, 21.797], [3.16, 27.184, 18.679], [-0.002, 17.462, 16.116], [-0.001, 13.304, 16.088], [-0.002, 8.72, 16.075], [-0.0, 4.651, 16.168], [-0.001, -0.204, 16.188], [-0.005, 2.216, 16.158], [-0.001, 19.608, 16.268], [-0.002, 15.344, 16.211], [-0.004, 11.029, 16.082], [-0.002, 6.703, 16.244], [1.583, 19.779, 14.888], [1.583, 15.351, 14.817], [1.579, 10.956, 14.853], [1.582, 6.583, 14.822], [1.578, 2.172, 14.957], [1.586, 4.341, 14.642], [1.583, 0.023, 14.648], [1.583, 17.574, 14.613], [1.587, 13.132, 14.602], [1.585, 8.789, 14.59], [0.0, 0.0, 13.026], [0.0, 17.567, 13.026], [0.0, 13.176, 13.026], [0.0, 8.784, 13.026], [0.0, 4.392, 13.026], [0.0, 6.588, 13.274], [0.0, 2.196, 13.274], [0.0, 19.763, 13.274], [0.0, 15.372, 13.274], [0.0, 10.98, 13.274], [1.585, 2.196, 11.749], [1.585, 19.763, 11.749], [1.585, 15.372, 11.749], [1.585, 10.98, 11.749], [1.585, 6.588, 11.749], [1.585, 8.784, 11.475], [1.585, 4.392, 11.475], [1.585, 0.0, 11.475], [1.585, 17.567, 11.475], [1.585, 13.176, 11.475], [3.17, 4.392, 9.982], [3.17, 0.0, 9.982], [3.17, 17.567, 9.982], [3.17, 13.176, 9.982], [3.17, 8.784, 9.982], [0.0, 10.98, 10.092], [0.0, 6.588, 10.092], [0.0, 2.196, 10.092], [0.0, 19.763, 10.092], [0.0, 15.372, 10.092], [1.585, 6.588, 8.368], [1.585, 2.196, 8.368], [1.585, 19.763, 8.368], [1.585, 15.372, 8.368], [1.585, 10.98, 8.368], [1.585, 13.176, 8.542], [1.585, 8.784, 8.542], [1.585, 4.392, 8.542], [1.585, 0.0, 8.542], [1.585, 17.567, 8.542], [0.0, 8.784, 7.149], [0.0, 4.392, 7.149], [0.0, 0.0, 7.149], [0.0, 17.567, 7.149], [0.0, 13.176, 7.149], [3.17, 15.372, 7.0], [3.17, 10.98, 7.0], [3.17, 6.588, 7.0], [3.17, 2.196, 7.0], [3.17, 19.763, 7.0]]}, "structure_after_dft": {"cell_A": [[3.17, 0.0, 0.0], [0.0, 21.959, 0.0], [0.0, 0.0, 28.983]], "symbols": ["W", "S", "S", "W", "S", "S", "W", "S", "S", "W", "S", "S", "W", "S", "S", "W", "S", "S", "W", "S", "S", "W", "S", "S", "Ta", "Ta", "Ta", "Ta", "Ta", "N", "N", "N", "N", "N", "Ta", "Ta", "Ta", "Ta", "Ta", "N", "N", "N", "N", "N", "Ta", "Ta", "Ta", "Ta", "Ta", "N", "N", "N", "N", "N", "Ta", "Ta", "Ta", "Ta", "Ta", "N", "N", "N", "N", "N", "Ta", "Ta", "Ta", "Ta", "Ta", "N", "N", "N", "N", "N", "Ta", "Ta", "Ta", "Ta", "Ta", "N", "N", "N", "N", "N", "Ta", "Ta", "Ta", "Ta", "Ta", "N", "N", "N", "N", "N"], "positions_A": [[0.966, 6.416, 20.159], [0.86, 8.235, 21.757], [0.853, 8.319, 18.6], [2.422, 9.194, 20.244], [2.405, 11.012, 21.839], [2.386, 11.032, 18.732], [0.817, 11.928, 20.265], [0.853, 13.812, 21.731], [0.81, 13.706, 18.592], [2.446, 14.726, 20.166], [2.549, 16.466, 21.841], [2.546, 16.694, 18.686], [0.991, 17.469, 20.35], [1.04, 19.235, 21.979], [1.055, 19.305, 18.852], [2.64, 20.172, 20.412], [2.654, 22.003, 21.955], [2.669, 21.952, 18.767], [1.071, 22.886, 20.382], [1.045, 24.733, 21.942], [1.054, 24.673, 18.806], [2.619, 25.586, 20.344], [2.564, 27.518, 21.756], [2.593, 27.285, 18.641], [-0.081, 17.415, 16.157], [0.083, 13.393, 16.151], [0.104, 8.63, 16.174], [-0.053, 4.69, 16.186], [-0.092, -0.184, 16.179], [-0.088, 2.253, 16.168], [-0.088, 19.593, 16.259], [-0.001, 15.415, 16.272], [0.108, 10.983, 16.125], [0.014, 6.67, 16.298], [1.487, 19.881, 14.97], [1.58, 15.31, 14.848], [1.704, 10.984, 14.955], [1.591, 6.581, 14.836], [1.482, 2.158, 15.009], [1.55, 4.317, 14.646], [1.546, 0.098, 14.644], [1.553, 17.609, 14.64], [1.632, 13.085, 14.626], [1.626, 8.833, 14.628], [0.0, 0.0, 13.043], [0.0, 17.567, 13.043], [0.0, 13.176, 13.043], [0.0, 8.784, 13.043], [0.0, 4.392, 13.043], [0.0, 6.588, 13.291], [0.0, 2.196, 13.291], [0.0, 19.763, 13.291], [0.0, 15.372, 13.291], [0.0, 10.98, 13.291], [1.585, 2.196, 11.724], [1.585, 19.763, 11.724], [1.585, 15.372, 11.724], [1.585, 10.98, 11.724], [1.585, 6.588, 11.724], [1.585, 8.784, 11.492], [1.585, 4.392, 11.492], [1.585, 0.0, 11.492], [1.585, 17.567, 11.492], [1.585, 13.176, 11.492], [3.17, 4.392, 9.992], [3.17, 0.0, 9.992], [3.17, 17.567, 9.992], [3.17, 13.176, 9.992], [3.17, 8.784, 9.992], [0.0, 10.98, 10.122], [0.0, 6.588, 10.122], [0.0, 2.196, 10.122], [0.0, 19.763, 10.122], [0.0, 15.372, 10.122], [1.585, 6.588, 8.47], [1.585, 2.196, 8.47], [1.585, 19.763, 8.47], [1.585, 15.372, 8.47], [1.585, 10.98, 8.47], [1.585, 13.176, 8.493], [1.585, 8.784, 8.493], [1.585, 4.392, 8.493], [1.585, 0.0, 8.493], [1.585, 17.567, 8.493], [0.0, 8.784, 7.168], [0.0, 4.392, 7.168], [0.0, 0.0, 7.168], [0.0, 17.567, 7.168], [0.0, 13.176, 7.168], [3.17, 15.372, 7.054], [3.17, 10.98, 7.054], [3.17, 6.588, 7.054], [3.17, 2.196, 7.054], [3.17, 19.763, 7.054]]}}], "notes_on_the_results": {"notes": ["the sheet is chemically bound, by over 1 J/m², so mixed states may lie in its gap, and the barriers only say where the free sheet's edges would lie"]}, "run_times": ["starting structure from the learned potential PET-MAD, 2 runs (84 to 94 atoms): 89 to 92 s each on 16 vCPUs (AMD EPYC).", "r²SCAN+rVV10 relaxation in our DFT code, 3 runs (84 to 94 atoms): 1,212 to 2,968 s each on 16 vCPUs (AMD EPYC).", "r²SCAN+rVV10 single point in our DFT code, 2 runs (84 to 94 atoms): 192 to 193 s each on 60 vCPUs (AMD EPYC, Intel Xeon).", "r²SCAN+rVV10 single points on the whole and its two parts in our DFT code, 2 runs (84 to 94 atoms): 273 to 284 s each on 16 vCPUs (AMD EPYC)."]}